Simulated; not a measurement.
{"formula": "Ba2ScPuO6", "space_group": "P-1", "property": "magnetic ground state among collinear orders", "method": {"name": "r²SCAN", "program": "dft", "known_error": "On compounds of Ce, Yb and the actinides in our tests, it told rightly whether a magnet has a net moment or is an antiferromagnet in 29 of 41, and gave moments to 30 of 43 that have no magnetic order."}, "notes": ["The moments are spins alone, and a site's is that within a sphere whose radius is about 0.4 of its atom's shortest bond.", "The values with spin–orbit coupling rest on a further run, with no atom moved and the spins started along c. All the others leave it out. A small change in an actinide's spin doesn't show that the coupling matters little.", "A partly filled 5f shell has several states in r²SCAN, and a calculation can end in one that is up to 0.1 eV per atom above the lowest, with another gap and another ranking of the magnetic orders. An order of the 5f electrons can distort a crystal far more here than it really does: in our tests it strained a cubic one by 3.5%.", "The moments on plutonium are the spins alone, without the orbital moment, which opposes the spin and is usually as large or larger. The real moments on plutonium, and their order, may be quite different, or they may vanish.", "r²SCAN puts the filled 5f levels of plutonium too high and the empty ones too low, so the real gap may be much wider than r²SCAN's, as it was by 1.5 to 2 eV in our tests of three dioxides."], "caution": "Some of these results are doubtful; see the notes after them.", "structure": {"cell": {"a": 5.976, "b": 5.979, "c": 5.98, "alpha": 60.05, "beta": 60.14, "gamma": 60.25}, "sites": [["Ba", "2i", 0.2491, 0.2506, 0.2498], ["Sc", "1a", 0, 0, 0], ["Pu", "1h", 0.5, 0.5, 0.5], ["O", "2i", 0.2221, 0.7379, 0.2755], ["O", "2i", 0.2398, 0.7291, 0.7735], ["O", "2i", 0.2838, 0.2143, 0.7558]], "relaxed_in": "r²SCAN", "starting_structure": "a calculated one from the Open Quantum Materials Database"}, "values": {"magnetic_order": "antiferromagnetic", "kind_of_order_is_decided_in_this_method": true, "net_moment_μB_per_formula_unit": 0.0, "site_moments_μB": {"Pu": [2.72, -2.72]}, "with_spin_orbit": {"sizes_of_spin_moments_μB": {"Pu": 2.53}}, "without_it_on_the_same_k_points": {"sizes_of_spin_moments_μB": {"Pu": 2.72}}, "list_of_orders_from_another_structure_or_filling": [{"order": "the ground state's order (spins opposed in half of the Pu–Pu pairs at 5.98 Å)", "energy_meV_per_magnetic_atom": -352}, {"order": "spins opposed in 2/3 of the Pu–Pu pairs at 5.98 Å", "energy_meV_per_magnetic_atom": -260}, {"order": "parallel spins", "energy_meV_per_magnetic_atom": 0}, {"order": "no moments", "energy_meV_per_magnetic_atom": 1511}]}, "ground_state": {"method": "r²SCAN", "program": "dft", "energy_above_hull_meV_per_atom": 0}, "notes_on_the_results": {"notes": ["By their coarse meshes of k-points, the list's energies can be several meV off.", "The crystal's relaxation began in space group I4/m with 10 atoms in the primitive cell, and didn't keep that symmetry.", "Spins are opposed in half of the Pu–Pu pairs at 5.98 Å and in all at 8.45 Å. The spins form alternating (100) layers, 4.9 Å apart.", "This is the lowest state found from seven collinear starts. The list's distances and energies, per Pu, are from rougher runs with fewer k-points, on the structure to which parallel spins first relaxed. With the two compared states relaxed and with the full k-points, this state lies 1.8 meV per Pu below parallel spins. The list leaves out further states, from −166 up. In the list, the states at 0 and +1511 are metals.", "Parallel spins gain 365 meV per Pu on leaving the crystal's symmetry, under which the electrons share a degenerate level's orbitals equally. That comes from filling some of those orbitals rather than others, together with the distortion, and mostly from the filling if the atoms hardly move. The comparison of the orders allows for it.", "Spin–orbit coupling, which the search of orders leaves out, splits an f shell's levels by itself, so the real crystal may gain nothing by distorting.", "The list is from before parallel spins gained 365 meV per Pu, so its differences hold much of that gain, and aren't couplings of the spins."]}}